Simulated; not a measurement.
{"step": "IrO(CH2CHCH2)* → Ir(CH2CHCH2)* + O*", "face": "Ir(211)", "about": "Part of a network of reactions for the thermal atomic layer deposition of Ir on itself. The slab was cut from the crystal at rev-vdW-DF2's lattice (a = 3.859 Å), and is 8.5 Å thick, with its lowest 50% of atoms held. It has (111) terraces three atoms wide, between (100) steps. In rev-vdW-DF2's tests of this slab with Cl, CO and an adatom, a finer k-mesh than the energies' moved an energy of adsorption by up to 0.008 eV (0.4%), a wider cell (where the site was the same) by 0.009 eV (0.5%), and more held layers by 0.02 eV (1.2%), where the percentages are of those energies' mean size.", "method": "Plane-wave PAW DFT in our DFT code. rev-vdW-DF2 made the structures and vibrations, from starts that learned potentials proposed, and r²SCAN+rVV10, optB88-vdW and RPBE are single points on those structures. optB88-vdW is close kin to rev-vdW-DF2, so their agreement shows little, and RPBE has no dispersion, so it binds large fragments too weakly. A star marks what is adsorbed. Each fragment is alone in its cell on a clean face, where a film that grows is crowded and rough. Energies are electronic, with no zero-point energy unless they say so. The slab is Ir72, with its lowest 36 atoms held, in a cell of 1.09 nm² by 25 Å, with a dipole correction. Its k-mesh is 2×2 shifted for structures and 3×3 shifted for energies, which are extrapolated from a Gaussian smearing of 0.2 eV. Each energy had a search for lower electronic states. rev-vdW-DF2's also tested for a magnet, and the other methods have spin only where it found one. Wavenumbers are with the slab held still, so by the reduced mass the stretch of a bond to one of its atoms is too low, by up to about half where that atom is much the lighter. Reactants and products are each at their lowest found, and apart, from runs that aren't among those timed here. Atoms count as bonded within 1.22 times the sum of their covalent radii plus 0.1 Å, and hollows of different stacking aren't told apart.", "search": "The learned potential PET-MAD began 18 scans and 40 guesses with the bonds half made, and refined the lowest, which it also tried at 24 other places. Another learned potential climbed from 32 copies of the lowest tops. DFT tried 4 of the lowest paths, and a lower one may exist. Moves between sites and conformers are taken to be faster than the step. One calculator jumped between all these structures, which is the likely cause of any warning on its trajectory's energy.", "known_errors": ["Against 15 barriers of small molecules on Ru, Rh, Ir and NiAl, derived from measurements (three are those of functionals that match molecular beams, one of them RPBE), the mean absolute error was 0.41 eV (46% of the mean size) in rev-vdW-DF2, 0.50 (55%) in r²SCAN+rVV10, 0.35 (39%) in optB88-vdW and 0.16 (18%) in RPBE. On average rev-vdW-DF2 put the 7 from the gas 0.56 eV (77%) too low, the 5 splittings on the surface 0.29 eV (31%) too low and the 3 recombinations 0.28 eV (22%) too high. In rev-vdW-DF2, 29 differences between them of over 0.2 eV (0.87 on average) were 58% off, and 86% had the right sign. So rev-vdW-DF2 missed our pass mark (0.2 eV and 25%, with differences under 50% off and 85% right in sign). RPBE met it. Trends between faces are barely tested. No measured case had a halogen, a precursor or a large ligand, or was on Mo or a silicide.", "In all 26 whole reactions that were checked against tabulated enthalpies (of metal halides, carbonyls and RuO₄), all four methods put the way from the gaseous precursor to the film too far uphill, by a mean 1.6 to 1.9 eV a molecule (47% to 57% of the mean size). Their spread doesn't show this error, and how it's shared among the steps is unknown.", "A random 162 steps were searched again on PET-MAD alone, about three times as hard and from another seed. In rev-vdW-DF2 its top was over 0.1 eV lower (about 14% of a typical barrier) in 24, and that much higher in 11. Only 10 of the lower ones were converged saddles that lead to the products, and those were at most 0.5 eV lower.", "As a test of the program alone, VASP made r²SCAN+rVV10 single points on the same structures for 1099 steps of smaller fragments without spin. Its barriers differed from our DFT code's by a mean 0.004 eV (0.6% of their mean size), and by at most 0.03."], "outcome": "The top is a saddle that was converged on DFT's forces, with a negative curvature along its mode. DFT relaxations from its two sides gave the structures before and after it. Those could stop at 0.05 eV/Å, so either may be a shelf and no true minimum.", "top_above_the_reactants_eV": {"rev-vdW-DF2": 0.43, "r²SCAN+rVV10": 0.5, "optB88-vdW": 0.35, "RPBE": 0.27, "range": "0.23 eV, 59% of their mean size (0.15 eV without RPBE)"}, "reaction_energy_eV": {"rev-vdW-DF2": -0.71, "r²SCAN+rVV10": -0.75, "optB88-vdW": -0.74, "RPBE": -0.89, "range": "0.18 eV, 23% of their mean size (0.04 eV without RPBE)", "signs": "agree"}, "rates": {"about": "By transition-state theory, at kT/h over the highest in free energy of the top and the two sides, with no tunnelling, diffusion or count of equivalent paths. Where two fragments meet, a constant is per site, and is to be multiplied by both coverages. The adsorbate's atoms vibrate harmonically on a rigid slab, with imaginary modes and those under 50 cm⁻¹ raised to that, which understates the entropy of what is loosely bound.", "°C": [200, 300, 400], "forward": {"rev-vdW-DF2_zero_point_change_to_the_top_eV": 0.02, "rev-vdW-DF2_prefactor_over_the_top_at_300_°C_per_s": "1.8e+13", "log10_rate_constant_per_s": {"rev-vdW-DF2": [8.5, 9.4, 10.0], "r²SCAN+rVV10": [7.7, 8.7, 9.4], "optB88-vdW": [9.3, 10.1, 10.6], "RPBE": [10.2, 10.8, 11.2], "range": [2.5, 2.1, 1.8], "range_without_RPBE": [1.6, 1.4, 1.2]}}, "backward": {"rev-vdW-DF2_zero_point_change_to_the_top_eV": 0.0, "rev-vdW-DF2_prefactor_over_the_top_at_300_°C_per_s": "1.3e+13", "log10_rate_constant_per_s": {"rev-vdW-DF2": [1.0, 3.1, 4.7], "r²SCAN+rVV10": [-0.1, 2.2, 3.8], "optB88-vdW": [1.5, 3.6, 5.0], "RPBE": [0.8, 3.0, 4.5], "range": [1.6, 1.4, 1.2], "range_without_RPBE": [1.6, 1.4, 1.2]}}}, "in_rev-vdW-DF2": {"apart": {"IrO(CH2CHCH2)*": "Ir to 5 Ir; C to 1 Ir; O to 1 Ir", "Ir(CH2CHCH2)*": "Ir to 5 Ir; C to 1 Ir", "O*": "O to 2 Ir"}, "along_the_path": {"before": {"eV_against_the_top_on_the_structures_mesh": -0.22, "parting_Ir1–O10_Å": 2.18, "bonded": "Ir to 5 Ir; O to 2 Ir"}, "top": {"eV_against_the_top_on_the_structures_mesh": 0.0, "parting_Ir1–O10_Å": 2.94, "bonded": "Ir to 5 Ir; O to 2 Ir"}, "after": {"eV_against_the_top_on_the_structures_mesh": -0.09, "parting_Ir1–O10_Å": 3.24, "bonded": "Ir to 5 Ir; O to 3 Ir"}}, "at_the_top": {"bonds_to_the_slab_Å": {"Ir1–Ir(s)": [2.6, 2.6, 2.69, 2.73, 2.73], "O10–Ir(s)": [1.99, 1.99]}, "own_bonds_Å": {"Ir1–C2": 2.18, "Ir1–C5": 2.15, "C2–C5": 1.43, "Ir1–C7": 2.18, "C5–C7": 1.43}, "bader_charge_e": -0.56, "bader_charges_e": {"Ir1": 0.23, "C2": -0.11, "C5": -0.07, "C7": -0.11, "O10": -0.77}, "work_function_eV": {"clean": 5.53, "with_it": 5.13}, "d_band_centre_of_the_bonded_atoms_when_clean_eV": -2.1, "largest_move_of_a_slab_atom_Å": 0.12, "wavenumbers_cm-1": "84i 64 72 87 91 120 141 336 348 366 385 524 537 722 753 898 908 911 939 993 1178 1196 1371 1445 1456 3014 3017 3068 3110 3111", "structure_Å": "Ir1 0.00 0.00 0.84; C2 1.26 -0.38 2.58; H3 1.65 -1.39 2.72; H4 2.01 0.41 2.55; C5 -0.08 -0.08 2.98; H6 -0.73 -0.87 3.36; C7 -0.61 1.17 2.57; H8 -1.68 1.37 2.70; H9 0.03 2.06 2.55; O10 -1.83 -2.24 1.35; Ir(s) 1.11 -0.86 -1.35; Ir(s) -1.07 0.91 -1.35; Ir(s) 1.42 1.74 -0.65; Ir(s) -2.48 -0.84 0.10; Ir(s) -0.33 -2.60 0.10"}}, "run_times": ["a search for a fragment's poses with the learned potential PET-MAD (82 atoms): 1,052 s on 16 vCPUs (Intel Xeon).", "a search for a step's saddles with the learned potential PET-MAD (82 atoms): 774 s on 16 vCPUs (Intel Xeon).", "rev-vdW-DF2 search for a saddle and its ends in our DFT code, with the learned potential PET-MAD choosing the steps, 2 runs (82 atoms): 352 to 1,092 s each on 16 vCPUs (AMD EPYC, Intel Xeon).", "rev-vdW-DF2 relaxation of a slab in our DFT code (72 atoms): 37 s on 16 vCPUs (AMD EPYC).", "rev-vdW-DF2 single point on a slab in our DFT code, with a search for lower electronic states, 3 runs (72 to 82 atoms): 23 to 1,174 s each on 16 vCPUs (AMD EPYC, Intel Xeon).", "r²SCAN+rVV10 single point on a slab in our DFT code, with a search for lower electronic states, 2 runs (72 to 82 atoms): 120 to 297 s each on 16 vCPUs (AMD EPYC, Intel Xeon).", "optB88-vdW single point on a slab in our DFT code, with a search for lower electronic states, 2 runs (72 to 82 atoms): 48 to 69 s each on 16 vCPUs (AMD EPYC).", "RPBE single point on a slab in our DFT code, with a search for lower electronic states, 2 runs (72 to 82 atoms): 37 to 49 s each on 16 vCPUs (AMD EPYC).", "searches for saddles and their ends with a learned potential, and not DFT (82 atoms): 28 s on one shared H100.", "rev-vdW-DF2 force constants of an adsorbate by finite differences in our DFT code, 2 runs (82 atoms): 561 to 1,569 s each on 16 vCPUs (AMD EPYC, Intel Xeon)."]}